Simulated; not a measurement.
{"material": "amorphous SiO₂/largely crystalline HfO₂ with an oxide layer of Li, at 3.6×10¹⁴ cations/cm²", "family": "thinner and thicker dipole layers between amorphous silica and largely crystalline hafnia", "design": {"dopant": "Li", "codopant": null, "share": 50, "cations": 4}, "added_cations_1e14_per_cm2": {"Li": 3.63}, "method": "Learned potentials made this structure. NEP89 quenched the two films, and PET-MAD relaxed them, and then, with every mass set to 25 u, melted the middle of the stack at 5000 K, held it at 3200 K for 4.5 ps, cooled it to 1400 K in 9 ps and then to 100 K, and relaxed it. r²SCAN at 500 eV (PAW, Γ point, dipole correction) then relaxed it for up to 12 steps, towards 0.12 eV/Å. Atoms tagged 0 stayed where the potentials put them, and those tagged 2 moved as one body. The undoped stacks' and crystalline oxides' values were calculated beforehand in the DFT code, with the same PAW files. A threshold shift is the vacuum step of a blank, which is the same stack with a layer of HfO₂, less this stack's. The blank's layer has as many cations as this one. What HSE06 adds to the blank is taken from a blank with eight. No cell was tested for whether bonds still join the silica to the hafnia.", "check_against_measurements": "At this dose the method failed its check. With La, Al and Y, mean shifts from the blank were 0.165 V off, where predicting no shift gives 0.166, though the three came out in the measured order. From the stack with no layer, which wasn't the check's zero, they were 0.05 V off. The measured values were interpolated or scaled from other doses, and the other elements and quantities are unchecked at this one. No measured shift was compared for Li.", "limits": "There is no silicon channel, gate metal or fixed charge, and the layer was put at the interface by hand. The potentials have no explicit long-range electrostatics. PET-MAD's energies favour large dipoles more than r²SCAN's do, so it probably exaggerates differences between layers. The slab's free faces can set its gap. The melt's height is fixed by an assumed volume for each oxide, which the added thickness mostly repeats.", "note": "This is one small glass. Its step scatters from glass to glass by 0.6 to 1.2 V, depending on the layer, so only the mean of many is a prediction. A state's shares are as the DFT code divides it among the atoms, and another division would give other shares.", "zero_of_the_shifts": "The blank only adds HfO₂ to HfO₂, which should shift nothing, yet its vacuum step lies 0.21 ± 0.05 V from that of the stack with no layer, for an unknown cause. So the zero of these shifts is unsure by about that much, and those from the blank were mostly more negative than the measured ones.", "threshold_shift_of_all_cells_V": {"mean": -0.721, "standard_error": 0.085, "cells": 127, "mean_from_the_stack_with_no_layer": -0.509}, "r2SCAN": {"vacuum_step_hafnia_less_silica_eV": -1.632, "slab_gap_eV": 2.009, "highest_filled_state_shares": {"Si": 0.04, "O": 0.93, "Hf": 0.0, "Li": 0.03}, "lowest_empty_state_shares": {"Si": 0.0, "O": 0.41, "Hf": 0.59, "Li": 0.0}, "threshold_shift_V": -0.536, "largest_force_left_eV_per_angstrom": 0.094, "dopants": {"Li": {"effective_coordination_number": 2.21, "oxygen_bond_angstrom": 1.856, "share_of_its_oxygens_on_Si": 0.67, "share_of_its_oxygens_on_Hf": 0.56}}, "Si_O_Si_bridges": 41, "oxygens_on_one_Si": 14, "O_O_bonds": 0}, "structure_from_the_learned_potentials": {"cell_angstrom": [10.5, 10.5, 28.0], "elements": "Si Si O O Si O Si O Si Si O O O O O O Si O O Si O O Si O O O O O Si O O O O Si O O Si Si O O Si O Si Si O O Si Si O O O O O O Si O O O O O O O Si O O Si O Si Si O O Si O O O O O O Hf O Hf O O O Hf O O O O O O O Hf O O Hf O O O Hf O Hf Hf Hf Hf O Hf O Hf Hf O Hf O O O O O Hf O O Hf Hf O O Hf Hf O O O O O O O O O Hf Hf O O O Hf O Hf Hf Li O O Li Li Li", "tags": "010100001110000111011110010011111110011000011100010101100011100111101110222111122111211111221222111121221221211221212112212121111211122211211112111111", "positions_angstrom": [[4.026, 0.804, 6.459], [7.956, 3.512, 12.267], [7.85, 9.579, 5.613], [6.594, 9.17, 12.15], [6.425, 9.243, 6.371], [7.815, 1.216, 8.827], [9.622, 6.257, 6.288], [5.628, 2.714, 9.106], [3.964, 7.24, 12.623], [2.562, 2.863, 10.986], [0.326, 6.121, 12.23], [0.784, 2.546, 5.768], [5.471, 4.987, 5.819], [0.204, 5.222, 5.588], [9.85, 6.064, 7.907], [5.424, 6.652, 12.364], [6.796, 1.907, 9.903], [2.06, 9.691, 9.634], [6.724, 6.075, 7.88], [6.412, 5.944, 11.34], [9.85, 4.818, 9.979], [3.712, 3.852, 10.476], [0.007, 4.673, 11.457], [9.876, 7.841, 5.941], [8.093, 5.905, 5.779], [4.029, 8.576, 13.491], [2.8, 4.302, 5.707], [1.184, 4.244, 7.781], [7.877, 8.517, 11.373], [3.908, 10.078, 11.426], [1.52, 6.192, 9.491], [2.208, 1.78, 9.852], [6.07, 0.86, 10.907], [4.842, 4.085, 9.349], [5.666, 5.265, 10.098], [3.598, 0.368, 7.992], [8.024, 10.09, 8.736], [0.222, 7.77, 12.58], [9.16, 8.279, 12.373], [4.524, 2.376, 6.303], [1.084, 0.961, 6.071], [5.212, 10.276, 5.987], [9.383, 9.387, 6.183], [2.635, 9.108, 11.016], [9.527, 3.84, 12.435], [3.038, 2.204, 12.398], [1.238, 4.073, 6.169], [2.177, 0.593, 8.781], [4.113, 4.438, 7.96], [5.338, 0.46, 13.541], [6.049, 7.687, 5.972], [3.082, 6.191, 13.408], [2.629, 0.649, 5.59], [8.33, 9.49, 10.193], [5.418, 10.372, 12.018], [6.734, 9.429, 7.973], [9.28, 9.691, 7.788], [1.032, 0.646, 7.659], [7.694, 2.891, 10.797], [1.283, 3.775, 11.176], [0.634, 7.695, 14.129], [10.432, 10.447, 5.49], [4.257, 4.004, 6.402], [1.252, 8.82, 11.872], [7.234, 4.95, 12.272], [8.901, 6.13, 16.09], [3.387, 7.633, 11.1], [0.467, 5.274, 8.801], [2.807, 2.824, 13.897], [7.457, 7.066, 10.752], [2.304, 1.804, 15.008], [6.55, 6.152, 6.286], [5.441, 9.792, 21.698], [7.907, 8.373, 20.356], [2.891, 9.916, 21.812], [1.563, 6.498, 18.096], [1.64, 3.913, 13.71], [1.364, 2.968, 18.037], [1.932, 1.266, 16.864], [10.414, 9.944, 21.855], [9.743, 1.37, 21.502], [8.567, 10.103, 18.277], [0.042, 8.212, 19.664], [7.235, 2.465, 18.55], [9.51, 4.707, 21.369], [1.951, 10.199, 18.251], [7.642, 5.176, 15.929], [5.18, 5.726, 17.132], [0.19, 8.558, 16.856], [0.219, 4.792, 19.697], [3.002, 6.574, 21.739], [7.931, 4.521, 20.185], [5.583, 1.475, 17.813], [0.506, 3.032, 21.648], [8.376, 6.399, 21.83], [6.662, 9.978, 20.129], [5.996, 3.273, 16.509], [7.365, 2.602, 13.434], [5.909, 9.994, 18.203], [1.456, 5.707, 14.401], [5.47, 1.317, 19.893], [2.042, 8.401, 17.463], [4.146, 8.256, 21.25], [1.836, 3.028, 20.123], [9.117, 8.253, 17.942], [2.658, 8.283, 19.836], [1.547, 9.979, 20.205], [2.249, 4.961, 16.137], [4.198, 1.07, 21.502], [8.877, 1.455, 17.452], [4.8, 0.812, 16.001], [9.568, 8.048, 21.407], [0.316, 6.459, 21.711], [5.302, 8.042, 19.563], [2.736, 4.821, 19.895], [6.002, 8.665, 15.758], [5.723, 1.76, 22.51], [4.11, 4.2, 16.542], [7.449, 1.224, 16.094], [8.593, 2.979, 22.211], [6.872, 6.348, 20.312], [0.503, 4.729, 17.537], [7.981, 0.889, 20.781], [3.789, 7.987, 16.655], [4.265, 4.957, 21.404], [5.61, 7.734, 17.493], [8.526, 7.687, 15.933], [3.808, 2.551, 17.668], [4.269, 3.363, 14.551], [3.422, 3.034, 21.573], [9.213, 3.541, 17.462], [0.033, 1.028, 16.496], [10.247, 5.424, 15.505], [5.494, 6.786, 21.686], [2.676, 1.165, 19.981], [1.629, 6.483, 20.141], [6.084, 1.996, 14.805], [0.131, 1.167, 19.798], [5.954, 4.312, 22.19], [5.495, 4.918, 19.719], [4.274, 9.529, 15.198], [7.265, 6.808, 18.33], [7.319, 4.423, 17.775], [6.783, 2.826, 21.271], [7.443, 8.491, 14.692], [9.411, 6.087, 17.695], [2.336, 9.816, 15.827], [3.213, 6.429, 9.594], [0.571, 9.364, 15.196], [8.138, 6.09, 8.917]]}, "structure_after_r2SCAN": {"cell_angstrom": [10.5, 10.5, 28.0], "elements": "Si Si O O Si O Si O Si Si O O O O O O Si O O Si O O Si O O O O O Si O O O O Si O O Si Si O O Si O Si Si O O Si Si O O O O O O Si O O O O O O O Si O O Si O Si Si O O Si O O O O O O Hf O Hf O O O Hf O O O O O O O Hf O O Hf O O O Hf O Hf Hf Hf Hf O Hf O Hf Hf O Hf O O O O O Hf O O Hf Hf O O Hf Hf O O O O O O O O O Hf Hf O O O Hf O Hf Hf Li O O Li Li Li", "tags": "010100001110000111011110010011111110011000011100010101100011100111101110222111122111211111221222111121221221211221212112212121111211122211211112111111", "positions_angstrom": [[4.026, 0.804, 6.459], [7.846, 3.501, 12.311], [7.85, 9.579, 5.613], [6.515, 9.172, 12.187], [6.425, 9.243, 6.371], [7.815, 1.216, 8.827], [9.622, 6.257, 6.288], [5.628, 2.714, 9.106], [3.812, 7.196, 12.683], [2.477, 2.835, 10.994], [0.219, 6.102, 12.225], [0.784, 2.546, 5.768], [5.471, 4.987, 5.819], [0.204, 5.222, 5.588], [9.85, 6.064, 7.907], [5.298, 6.627, 12.453], [6.766, 1.874, 9.9], [2.043, 9.684, 9.633], [6.724, 6.075, 7.88], [6.277, 5.958, 11.377], [9.812, 4.815, 9.954], [3.692, 3.745, 10.501], [-0.078, 4.648, 11.448], [9.876, 7.841, 5.941], [8.093, 5.905, 5.779], [3.841, 8.549, 13.54], [2.8, 4.302, 5.707], [1.184, 4.244, 7.781], [7.783, 8.521, 11.381], [3.84, 10.044, 11.446], [1.516, 6.186, 9.503], [2.128, 1.77, 9.848], [5.995, 0.8, 10.84], [4.795, 4.059, 9.366], [5.521, 5.304, 10.122], [3.598, 0.368, 7.992], [8.024, 10.09, 8.736], [0.125, 7.753, 12.566], [9.077, 8.264, 12.35], [4.524, 2.376, 6.303], [1.084, 0.961, 6.071], [5.212, 10.276, 5.987], [9.383, 9.387, 6.183], [2.568, 9.081, 11.027], [9.425, 3.834, 12.428], [2.844, 2.147, 12.421], [1.238, 4.073, 6.169], [2.177, 0.593, 8.781], [4.113, 4.438, 7.96], [5.246, 0.503, 13.493], [6.049, 7.687, 5.972], [2.915, 6.15, 13.469], [2.629, 0.649, 5.59], [8.266, 9.484, 10.203], [5.346, 10.376, 12.003], [6.734, 9.429, 7.973], [9.28, 9.691, 7.788], [1.032, 0.646, 7.659], [7.625, 2.821, 10.864], [1.225, 3.788, 11.161], [0.492, 7.674, 14.129], [10.432, 10.447, 5.49], [4.257, 4.004, 6.402], [1.172, 8.792, 11.868], [7.125, 4.94, 12.256], [8.553, 6.012, 15.992], [3.299, 7.597, 11.143], [0.467, 5.274, 8.801], [2.56, 2.769, 13.905], [7.311, 7.082, 10.788], [2.006, 1.771, 15.016], [6.55, 6.152, 6.286], [4.939, 9.734, 21.71], [7.405, 8.315, 20.368], [2.39, 9.858, 21.824], [1.116, 6.451, 18.099], [1.429, 3.893, 13.701], [0.97, 2.912, 18.047], [1.566, 1.207, 16.86], [9.912, 9.886, 21.867], [9.241, 1.312, 21.514], [8.174, 9.97, 18.26], [-0.461, 8.115, 19.67], [6.878, 2.377, 18.601], [9.008, 4.649, 21.381], [1.422, 10.141, 18.271], [7.316, 5.021, 15.877], [4.767, 5.673, 17.09], [-0.207, 8.478, 16.817], [-0.271, 4.74, 19.697], [2.501, 6.516, 21.751], [7.429, 4.463, 20.197], [5.219, 1.421, 17.813], [0.004, 2.974, 21.66], [7.874, 6.341, 21.842], [6.161, 9.92, 20.141], [5.668, 3.205, 16.576], [7.224, 2.648, 13.509], [5.489, 9.943, 18.218], [1.233, 5.678, 14.412], [4.969, 1.259, 19.905], [1.624, 8.353, 17.48], [3.644, 8.198, 21.262], [1.334, 2.97, 20.135], [8.703, 8.141, 17.87], [2.157, 8.225, 19.848], [1.046, 9.921, 20.217], [1.923, 4.892, 16.168], [3.696, 1.012, 21.515], [8.573, 1.343, 17.545], [4.553, 0.76, 15.952], [9.066, 7.99, 21.419], [-0.186, 6.401, 21.723], [4.807, 7.974, 19.566], [2.234, 4.763, 19.907], [5.648, 8.575, 15.836], [5.222, 1.702, 22.522], [3.782, 4.099, 16.529], [7.177, 1.186, 16.144], [8.092, 2.921, 22.223], [6.37, 6.29, 20.324], [0.152, 4.675, 17.509], [7.48, 0.831, 20.793], [3.382, 7.956, 16.679], [3.764, 4.899, 21.416], [5.185, 7.611, 17.522], [8.155, 7.559, 15.832], [3.417, 2.426, 17.628], [4.009, 3.306, 14.566], [2.92, 2.976, 21.585], [8.885, 3.437, 17.491], [-0.329, 0.983, 16.473], [9.95, 5.366, 15.454], [4.992, 6.728, 21.698], [2.174, 1.107, 19.993], [1.127, 6.425, 20.153], [5.889, 1.972, 14.813], [-0.417, 1.142, 19.77], [5.452, 4.254, 22.202], [4.96, 4.885, 19.746], [3.953, 9.473, 15.269], [6.866, 6.72, 18.344], [7.074, 4.323, 17.772], [6.281, 2.768, 21.283], [6.974, 8.335, 14.636], [8.984, 5.958, 17.623], [1.994, 9.805, 15.884], [3.217, 6.494, 9.537], [0.235, 9.344, 15.186], [8.139, 5.988, 8.91]]}, "run_times": ["melt and quench of 2 cells with the learned potential PET-MAD, 64 runs (150 atoms): 2,123 to 4,184 s each on 4 vCPUs (AMD EPYC, Intel Xeon).", "r²SCAN relaxation, 127 runs (150 atoms): 63 to 584 s each on 16 vCPUs (AMD EPYC, Intel Xeon).", "HSE06 single point, 4 runs (150 atoms): 293 to 664 s each on 16 vCPUs (AMD EPYC)."]}